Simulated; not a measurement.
{"material": "amorphous Si₆₄Na₂₇P₉ oxide", "family": "silicate glasses and oxynitrides", "design": {"base": "Si", "second": "Na", "second_percent": 27, "third": "P", "third_percent": 9, "fourth": null, "fourth_percent": 0, "nitrogen": 0}, "nominal_atomic_percent": {"Na": 10.23, "O": 62.12, "P": 3.41, "Si": 24.24}, "method": "One cell of this glass, which learned potentials quenched from the melt and DFT then relaxed. One cell's values scatter about the glass's. Springs kept the hot anions from pairing. So fast a quench leaves more disorder than a real glass has, and the composition may really crystallise or unmix. VASP then calculated the cells in r²SCAN+rVV10 at one k-point, without spin. A cell counts as relaxed if no force is over 0.15 eV/Å. A learned potential proposes how the ions follow a strain or a field, and directions in which it slides are pinned. That can leave one cell's modulus a fifth too high. The moduli are Voigt's averages, an upper bound. Neighbours are counted within 1.32 times the cation's usual distance to its three nearest anions, and their means are over the cations. The mean bond length averages each kind of bond's median. The formation energy is from the elements' crystals and molecules, whose runs had their own cutoff and k-meshes, with no correction. The electrons' responses are plain r²SCAN's. The spectrum is of independent electrons on a finer mesh, with the empty bands raised by HSE06's shift. Tauc's line is fitted where α is 30,000 to 200,000 per cm, and no gap is given where it ends well below the cells' lowest transitions. The index is at 633 nm, from ε∞ in a finite field, with that spectrum's dispersion.", "check_against_measurements": {"summary": "Against measurements on dense films and bulk glasses of oxides and oxynitrides, this method's mean error, and its root-mean-square error in a change, were: density 1% low and 5% (45 cases); Young's modulus 18% low and 21% (29 cases); index 1% high and 3% (34 cases); dielectric constant κ 3% low and 37% (76 cases); Tauc gap 13% low and 23% (31 cases, and 1 with no value). Over amorphous materials of all sorts, they were 1% high and 2% for 50 bond lengths, and 1% high and 13% for 53 coordination numbers. No formation energy or thermal conductivity was compared.", "properties": {"density": {"bar": "met", "least_change_taken_as_resolved": "12%"}, "Young's modulus": {"bar": "missed, with an error in a change of 21% (23% among films), against a bar of 11% and 64% for predicting no change", "least_change_taken_as_resolved": "26%"}, "refractive index": {"bar": "missed, with an error in a change of 4.1% among films, against a bar of 3.5% and 19% for predicting no change", "least_change_taken_as_resolved": "7%"}, "dielectric constant κ": {"bar": "missed, with an error in a change of 37% (45% among films), against a bar of 15% and 90% for predicting no change", "least_change_taken_as_resolved": "57%"}, "Tauc gap": {"bar": "missed, with an error in a change of 23%, against a bar of 9% and 39% for predicting no change", "least_change_taken_as_resolved": "26%"}, "mean bond length": {"bar": "missed, with an error in a change of 2.7% among films, against a bar of 2% and 22% for predicting no change", "least_change_taken_as_resolved": "4%"}, "mean coordination number": {"bar": "missed, with an error in a change of 13% (15% among films), against a bar of 10% and 69% for predicting no change", "least_change_taken_as_resolved": "17%"}}}, "atoms_in_the_cell": {"Na": 10, "O": 63, "P": 4, "Si": 24}, "density_g_per_cm3": 2.316, "youngs_modulus_gpa": 47.022, "mean_coordination": 4.158, "mean_bond_length_angstrom": 1.825, "formation_energy_ev_per_atom": -2.769, "static_dielectric_constant": 4.935, "refractive_index": 1.475, "tauc_gap_ev": 6.61, "bulk_modulus_gpa": 31.577, "shear_modulus_gpa": 18.782, "electronic_dielectric_constant": 2.15, "hse06_gap_between_levels_at_gamma_ev": 5.384, "failures": [], "structure_from_the_learned_potential": {"cubic_cell_side_angstrom": 11.379, "positions_angstrom": {"Na": [[1.121, 2.197, 7.207], [3.438, 4.175, 2.686], [4.03, 6.785, 6.914], [4.383, 2.903, 5.401], [8.255, 10.496, 2.617], [8.545, 2.113, 3.82], [2.77, 4.21, 9.087], [9.605, 5.101, 5.669], [10.678, 7.859, 4.627], [2.951, 1.112, 9.684]], "O": [[5.308, 2.864, 3.175], [4.896, 9.039, 2.167], [1.462, 10.837, 2.154], [7.527, 3.072, 1.897], [3.231, 10.575, 5.437], [7.814, 8.807, 9.723], [10.651, 2.1, 3.073], [3.056, 10.562, 8.122], [1.485, 2.764, 2.616], [3.851, 6.71, 2.189], [1.8, 4.526, 7.048], [8.437, 6.934, 5.028], [1.157, 9.332, 4.349], [0.936, 0.582, 4.376], [3.494, 10.396, 0.378], [2.333, 8.37, 6.624], [0.88, 3.117, 5.182], [2.008, 8.48, 1.235], [0.942, 10.371, 10.997], [10.251, 8.748, 10.742], [6.863, 0.869, 2.748], [0.941, 2.101, 9.376], [10.971, 5.957, 0.009], [8.724, 4.552, 11.323], [5.302, 8.639, 6.979], [10.641, 4.136, 9.577], [8.3, 0.478, 5.598], [10.771, 4.443, 2.157], [6.079, 4.41, 0.235], [4.263, 2.923, 10.131], [9.751, 9.844, 6.477], [4.679, 8.067, 11.035], [5.242, 11.204, 6.905], [5.537, 1.926, 0.845], [3.255, 1.56, 6.815], [5.671, 10.078, 9.065], [7.797, 0.046, 10.07], [6.973, 2.517, 10.107], [3.106, 8.306, 9.119], [9.608, 1.839, 10.052], [7.37, 10.082, 7.351], [10.151, 6.921, 2.305], [0.494, 5.628, 5.131], [8.063, 1.616, 7.932], [11.342, 2.625, 0.356], [0.893, 10.348, 7.088], [7.511, 9.456, 4.852], [10.486, 10.663, 8.975], [7.737, 5.636, 2.101], [2.881, 4.66, 4.788], [7.914, 8.217, 2.76], [8.317, 7.403, 0.388], [9.273, 6.513, 9.542], [10.377, 10.314, 3.263], [3.464, 8.178, 4.306], [4.418, 6.196, 9.213], [10.451, 0.967, 6.974], [9.045, 2.995, 5.815], [5.874, 7.391, 4.041], [1.38, 6.065, 1.887], [2.775, 6.553, 11.046], [6.216, 10.059, 0.186], [0.798, 8.72, 8.961]], "P": [[5.83, 9.903, 7.508], [1.561, 4.642, 5.555], [6.229, 2.119, 2.243], [3.771, 7.272, 9.995]], "Si": [[11.308, 9.654, 9.938], [11.181, 5.882, 1.6], [7.432, 7.891, 4.318], [0.705, 2.102, 3.956], [4.796, 9.424, 0.601], [9.869, 5.258, 10.41], [8.263, 10.294, 5.994], [8.976, 1.652, 6.589], [0.002, 2.978, 1.884], [2.541, 6.973, 1.241], [2.527, 9.15, 5.191], [8.942, 7.878, 10.376], [10.774, 10.796, 7.365], [8.555, 7.027, 1.919], [1.946, 10.057, 0.853], [3.577, 0.038, 6.793], [6.932, 10.103, 10.105], [0.508, 10.604, 3.502], [4.565, 7.824, 3.202], [2.0, 9.277, 7.975], [8.12, 1.544, 9.537], [11.039, 2.604, 10.106], [7.504, 4.456, 1.006], [5.613, 2.967, 10.897]]}}, "structure_relaxed_by_dft": {"cubic_cell_side_angstrom": 11.343, "positions_angstrom": {"Na": [[1.112, 2.237, 7.169], [3.412, 4.167, 2.6], [4.098, 6.76, 6.868], [4.241, 2.872, 5.223], [8.198, 10.458, 2.618], [8.511, 2.101, 3.801], [2.835, 4.217, 8.957], [9.598, 5.115, 5.677], [10.639, 7.823, 4.64], [2.941, 1.088, 9.686]], "O": [[5.253, 2.86, 3.112], [4.902, 8.999, 2.191], [1.423, 10.803, 2.184], [7.497, 3.03, 1.888], [3.231, 10.515, 5.417], [7.768, 8.772, 9.687], [10.607, 2.049, 3.039], [3.043, 10.56, 8.099], [1.485, 2.727, 2.613], [3.861, 6.664, 2.176], [1.798, 4.554, 6.971], [8.42, 6.922, 5.053], [1.138, 9.28, 4.363], [0.908, 0.572, 4.41], [3.481, 10.364, 0.42], [2.353, 8.317, 6.633], [0.843, 3.141, 5.146], [1.995, 8.449, 1.289], [0.938, 10.329, 10.987], [10.203, 8.715, 10.723], [6.798, 0.848, 2.763], [0.943, 2.053, 9.325], [10.937, 5.912, 0.013], [8.696, 4.519, 11.286], [5.3, 8.647, 6.949], [10.599, 4.107, 9.513], [8.295, 0.501, 5.568], [10.725, 4.41, 2.176], [6.046, 4.388, 0.248], [4.233, 2.915, 10.09], [9.722, 9.815, 6.463], [4.682, 8.046, 11.022], [5.216, 11.209, 6.882], [5.536, 1.883, 0.81], [3.204, 1.577, 6.724], [5.642, 10.077, 9.036], [7.775, 0.054, 10.017], [6.953, 2.531, 10.045], [3.116, 8.342, 9.137], [9.584, 1.824, 10.067], [7.345, 10.106, 7.331], [10.124, 6.902, 2.303], [0.463, 5.649, 5.073], [8.096, 1.658, 7.899], [0.003, 2.652, 0.339], [0.903, 10.283, 7.068], [7.473, 9.435, 4.847], [10.466, 10.631, 8.956], [7.717, 5.596, 2.114], [2.827, 4.67, 4.688], [7.878, 8.18, 2.77], [8.277, 7.367, 0.395], [9.237, 6.485, 9.503], [10.304, 10.262, 3.318], [3.435, 8.118, 4.288], [4.407, 6.213, 9.174], [10.46, 0.965, 6.944], [9.106, 3.0, 5.763], [5.856, 7.336, 4.063], [1.388, 6.005, 1.875], [2.763, 6.561, 11.009], [6.207, 10.047, 0.201], [0.801, 8.673, 8.952]], "P": [[5.81, 9.914, 7.483], [1.53, 4.662, 5.485], [6.189, 2.092, 2.219], [3.768, 7.277, 9.977]], "Si": [[11.272, 9.611, 9.923], [11.145, 5.845, 1.608], [7.406, 7.865, 4.332], [0.683, 2.083, 3.953], [4.795, 9.401, 0.629], [9.835, 5.226, 10.365], [8.243, 10.28, 5.97], [9.0, 1.663, 6.55], [0.005, 2.953, 1.876], [2.536, 6.943, 1.251], [2.517, 9.09, 5.192], [8.896, 7.843, 10.345], [10.757, 10.756, 7.347], [8.524, 6.995, 1.926], [1.933, 10.023, 0.889], [3.549, 0.057, 6.754], [6.905, 10.08, 10.076], [0.478, 10.556, 3.536], [4.558, 7.772, 3.207], [2.014, 9.241, 7.976], [8.109, 1.552, 9.503], [11.017, 2.585, 10.062], [7.479, 4.425, 1.01], [5.592, 2.954, 10.848]]}}, "run_times": ["melt and quench on the learned potential PET-MAD-S 1.6 (with VASP's single points, to correct its pressure), 6 runs (96 to 102 atoms): 7,383 to 9,836 s each on 4 vCPUs (AMD EPYC).", "r²SCAN+rVV10 relaxation in VASP, 6 runs (96 to 102 atoms): 578 to 1,859 s each on 16 vCPUs (AMD EPYC, Intel Xeon).", "r²SCAN response to a field in VASP, 4 runs (101 to 102 atoms): 888 to 1,616 s each on 16 vCPUs (AMD EPYC, Intel Xeon).", "r²SCAN+rVV10 force constants in VASP, 4 runs (101 to 102 atoms): 886 to 1,387 s each on 16 vCPUs (AMD EPYC, Intel Xeon).", "r²SCAN+rVV10 elastic constants in VASP, 6 runs (96 to 102 atoms): 1,372 to 2,211 s each on 16 vCPUs (AMD EPYC, Intel Xeon).", "HSE06 levels in VASP, 4 runs (101 to 102 atoms): 138 to 201 s each on 16 vCPUs (AMD EPYC, Intel Xeon).", "r²SCAN optical spectrum in VASP, 4 runs (101 to 102 atoms): 344 to 615 s each on 16 vCPUs (Intel Xeon).", "r²SCAN response to a field in VASP (again, by damped steps, as the Born charges had missed their sum rule), 2 runs (101 to 102 atoms): 1,232 to 1,292 s each on 16 vCPUs (Intel Xeon)."]}